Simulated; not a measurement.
{"formula": "CdIn2Se4", "space_group": "P-42m", "property": "Pockels effect", "method": {"name": "r²SCAN perturbation theory for χ⁽²⁾, the Raman tensors and the Born charges, and r²SCAN+rVV10 finite displacements for the vibrations at Γ, in a clamped cell at 0 K and at low optical frequency", "program": "The DFT code, with our own scripts for combining those by Veithen, Gonze and Ghosez's formula", "known_error": "In our tests on three crystals whose gaps in r²SCAN are under 1.5 eV, CdSe's r was 0.9 times the measured one, GaAs's 1.4 times, and CuCl's had the wrong sign."}, "notes": ["r is in Voigt's notation, with x, y and z along a, b and c. Symmetry gives the entries that aren't listed, and all change sign in the inverted crystal.", "Each largest value is over all polarisations of the light and directions of the field. The field's sense, which isn't given, is the one that makes r positive, and its parts' signs follow that.", "A field E changes the refractive index n by −n³rE/2.", "The remaining notes are on the crystal's structure and ground state.", "The gap in r²SCAN+rVV10 is typically 20 to 30% too narrow, by our tests."], "values": {"largest_r_pm_per_V": 4.74, "largest_n3r_pm_per_V": 82.1, "largest_n3r_over_the_permittivity_along_the_field_pm_per_V": 8.0, "of_the_largest_r": {"light_polarised": "at θ = 57° from z and φ = 45° from x", "field": "at θ = 50° from z and φ = 45° from x", "electrons_part_pm_per_V": 3.94, "ions_part_pm_per_V": 0.81, "clamped_permittivity_along_the_field": 10.3, "vibrations_that_give_most": [{"frequency_cm-1": 80, "part_pm_per_V": 0.86, "kinetic_energy": "55% on Se and 45% on In"}, {"frequency_cm-1": 67, "part_pm_per_V": 0.78, "kinetic_energy": "50% on Cd and 46% on Se"}, {"frequency_cm-1": 183, "part_pm_per_V": -0.71, "kinetic_energy": "67% on Se and 31% on In"}]}, "r_pm_per_V": {"r63": -4.33, "r41": -3.98}, "electrons_parts_pm_per_V": {"r63": -3.38, "r41": -3.45}, "ions_parts_pm_per_V": {"r63": -0.95, "r41": -0.53}, "refractive_indices_for_light_polarised": {"across c": 2.595, "along c": 2.569}}, "structure": {"cell": {"a": 5.797, "c": 5.953}, "sites": [["Cd", "1a", 0, 0, 0], ["In", "2f", 0.5, 0, 0.5], ["Se", "4n", 0.2747, 0.2747, 0.2323]], "relaxed_in": "r²SCAN+rVV10", "starting_structure": "a calculated one from the Materials Project"}, "ground_state": {"method": "r²SCAN+rVV10", "program": "dft", "energy_above_hull_meV_per_atom": 0, "magnetic_order": "none"}, "notes_on_the_results": {"notes": ["The electrons' response keeps r²SCAN's own gap, which is about 1.4 eV on its k-mesh, though a mesh can miss the band edges. The cell is clamped, as above its acoustic resonances, so the part that a piezoelectric strain adds is left out.", "The product n³r is largest for about the same light and field as r.", "The ratio of n³r to the clamped permittivity along the field is largest for about the same light and field as r."]}, "run_times": {"this_property": ["r²SCAN DFPT Raman tensors and χ⁽²⁾ with their ground state (7 atoms, 4×4×4 k-mesh, 7×7×7 k-mesh for the density and further k-points of its own for the field's response): 3.7 min on 16 vCPUs (AMD EPYC).", "r²SCAN+rVV10 finite-difference Γ-point phonons with their ground state (7 atoms, 108 k-points): 41 s on 16 vCPUs (Intel Xeon).", "r²SCAN DFPT permittivity and Born charges with their ground state (7 atoms, 108 k-points, further k-points of its own for the field's response): 23 s on 16 vCPUs (AMD EPYC).", "Together these used 76 vCPU-minutes."]}}